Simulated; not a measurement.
{"formula": "AuF2", "space_group": "Cmce", "property": "effective masses", "method": {"name": "r²SCAN+rVV10 without spin–orbit coupling or phonons, as the bare bands' conductivity masses, averaged over each edge's carriers at 300 K", "program": "The DFT code and BoltzTraP2 26.3.1", "known_error": "We have no test on magnets, whose masses depend strongly on the functional."}, "notes": ["The layers lie in the ac plane.", "A carrier's mass is the harmonic mean over directions.", "The distance to the next band is the least at one k-point, among the states within 0.1 eV of the edge.", "Spin–orbit coupling on its heavy atoms can change the masses markedly.", "The moments are held in their order, which a real crystal may have lost at 300 K. Another order, even of nearly the same energy, can halve or double a heavy mass.", "Coordinates of k are in the reciprocal axes of the conventional cell.", "The remaining notes are on the crystal's structure and ground state.", "Without a U, the gap in r²SCAN+rVV10 of a compound with moments on an open d shell can be several times too narrow.", "With spin–orbit coupling a gap in r²SCAN+rVV10 is usually too narrow, so it needn't be nearer the real one than the gap without.", "r²SCAN+rVV10 can choose the wrong magnetic order, or give one to a crystal that really has none."], "caution": "Some of these results are doubtful; see the notes after them.", "structure": {"cell": {"a": 5.908, "b": 5.922, "c": 5.088}, "sites": [["Au", "4a", 0, 0, 0], ["F", "8e", 0.25, 0.1309, 0.25]], "relaxed_in": "r²SCAN+rVV10", "starting_structure": "a calculated one from the Alexandria database"}, "values": {"electron_mass_mₑ": 2.2, "electron_masses_by_direction_mₑ": {"along a": 1.2, "along c": 3.7, "along b": 4.8}, "electron_mass_within_layers_mₑ": 1.8, "electron_density_of_states_mass_mₑ": 4.3, "effective_density_of_conduction_states_at_300_K_per_cm3": 2.3e+20, "conduction_bottom_at": "near k = (0.5, 0, 0.5)", "distance_to_the_next_conduction_band_of_its_spin_eV": 3.17, "hole_mass_mₑ": 1.4, "hole_masses_by_direction_mₑ": {"along c": 0.7, "along a": 1.7, "along b": 13}, "hole_mass_within_layers_mₑ": 0.99, "hole_density_of_states_mass_mₑ": 2.3, "effective_density_of_valence_states_at_300_K_per_cm3": 8.5e+19, "valence_top_at": "zone-boundary point k = (0, 0, 0.5)", "distance_to_the_next_valence_band_of_its_spin_eV": 1.09}, "ground_state": {"method": "r²SCAN+rVV10", "program": "dft", "energy_above_hull_meV_per_atom": 71, "magnetic_order": "antiferromagnetic"}, "notes_on_the_results": {"notes": ["The gap of these bands, 0.71 eV, is well under HSE06's, 2.22, so their edges may be other states than the real ones, or have other shapes.", "The remaining notes are on the crystal's structure and ground state.", "The crystal's relaxation began in space group Pbca with 12 atoms in the primitive cell, and ended within 0.03 Å of the higher symmetry of space group Cmce."]}, "run_times": {"this_property": ["r²SCAN+rVV10 single point with band energies, 6 runs (6 atoms, 500 k-points, spin-polarised): from 7 s (bands at 164 k-points) to 35 s (bands at 299 k-points) on 16 vCPUs, summing to 88 s.", "BoltzTraP2, band interpolation and Boltzmann transport (6 atoms, 4 bands, 692 irreducible k-points): 19 s on 4 vCPUs (AMD EPYC).", "Together these used 25 vCPU-minutes."]}}